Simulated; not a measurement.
{"formula": "Ta2V3Fe", "space_group": "R-3m", "property": "magnetic ordering temperature, exchange couplings and magnons", "method": {"name": "r²SCAN linear response, with a classical Monte Carlo", "program": "The DFT code and UppASD 6.0.2"}, "notes": ["The spins are turned slightly, with all the electrons free to relax, and the energy is mapped on E = −Σ J e·e over pairs of unit vectors, so a positive J favours parallel spins.", "The Curie–Weiss temperature is much rougher than an ordering temperature, and can have the wrong sign where couplings compete.", "A coupling's neighbours are the number of such pairs that an atom of its first site has, on average.", "The values leave out spin–orbit coupling.", "The remaining notes are on the crystal's structure and ground state.", "r²SCAN can give a metal moments that are too large, or that the real one lacks, and can choose the wrong order."], "caution": "Some of these results are doubtful; see the notes after them.", "values": {"neel_temperature_K": 184, "mean_field_temperature_K": 229, "curie_weiss_temperature_K": 50, "model_keeps_the_order": true, "magnon_bandwidth_meV": 118, "fastest_magnon_speed_km_per_s": 24, "mean_spins_by_hirshfeld_partitioning_μB": {"Fe": 1.48}, "chief_couplings": [{"pair": "Fe–Fe", "distance_Å": 4.94, "neighbours": 6, "spins": "opposed", "J_meV": -2.32}, {"pair": "Fe–Fe", "distance_Å": 4.99, "neighbours": 6, "spins": "parallel", "J_meV": 6.49}, {"pair": "Fe–Fe", "distance_Å": 7.02, "neighbours": 6, "spins": "opposed", "J_meV": -1.87}, {"pair": "Fe–Fe", "distance_Å": 8.64, "neighbours": 6, "spins": "parallel", "J_meV": -1.28}, {"pair": "Fe–Fe", "distance_Å": 9.98, "neighbours": 6, "spins": "parallel", "J_meV": 0.45}, {"pair": "Fe–Fe", "distance_Å": 12.05, "neighbours": 2, "spins": "opposed", "J_meV": 0.47}]}, "structure": {"cell": {"a": 4.99, "c": 12.046}, "sites": [["Ta", "6c", 0, 0, 0.3734], ["V", "9d", 0.5, 0, 0.5], ["Fe", "3a", 0, 0, 0]], "relaxed_in": "r²SCAN", "starting_structure": "a calculated one from the Alexandria database"}, "ground_state": {"method": "r²SCAN", "program": "dft", "energy_above_hull_meV_per_atom": 0, "magnetic_order": "antiferromagnetic"}, "notes_on_the_results": {"notes": ["In this calculation it is a metal. The spins of Fe are given the atoms' own moments, by Hirshfeld's partitioning, since the DFT code's figure for the moment that turns with each is much smaller, or of the other sign. The magnons depend on that choice, and are rough.", "All of one atom's couplings add up to: Fe +59.2 meV. In such a sum each counts as positive where it favours this order. The model fades them out between 12 and 24 Å, and each sum is of the faded ones, though the chief couplings are given whole. In the model, parallel spins lie 23 meV per spin above this order, with the structure held.", "In the model this order is stable against every small turn, so no spiral, canting or other order lies lower.", "The magnons are from linear spin-wave theory without anisotropy. The higher magnons would be broadened by the electrons' spin flips.", "The response is on a k-mesh of 500 points, with a smearing of 0.1 eV.", "A metal's distant couplings converge slowly. In our test on 142 metals of up to 16 atoms, by the force theorem, a k-mesh 1.5 times as fine, with the couplings faded out by 36 Å, changed the mean-field temperature by a median 1%. It changed those stiffnesses and magnon speeds that we would give as values by a median 3%, and one in ten by over 14%, and it reversed the order's stability against small turns in 9 of the metals."]}, "run_times": {"this_property": ["r²SCAN single point (12 atoms, 108 k-points, spin-polarised, light settings): 12 s on 4 vCPUs (AMD EPYC).", "r²SCAN single point with exchange couplings (12 atoms, 500 k-points, spin-polarised): 5.8 min on 8 vCPUs (Intel Xeon).", "UppASD, classical Heisenberg Monte Carlo temperature scan with the model's ground state and spin waves (2 spins and 674 couplings per cell, supercells of some thousands of spins): 4.6 min on 2 vCPUs (AMD EPYC).", "Together these used 56 vCPU-minutes."]}}